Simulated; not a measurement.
{"formula": "Y6Ru2In", "space_group": "Immm", "property": "surface energy and work function", "of": {"face": "(0 1 1)", "termination": "half a plane of In, with Y at 0.40 Å beneath it as cut"}, "method": {"name": "r²SCAN on a slab", "program": "dft", "known_error": "In our r²SCAN tests, work functions were 0.2 eV too low on average and up to 0.7 (37 faces of 16 crystals), and five elements' mean surface energies within 21% of measurement; compounds' are untested."}, "notes": ["The surface stress is rough: in our test on one face of a metal, it went from 0.8 to 1.9 N/m with the mesh and the thickness.", "The cut leaves half of one plane on each side, and a face that ends in a whole plane can have very different values.", "The cut breaks 21.0 Y–Y (3.42 to 3.66 Å), 9.0 Y–In (3.35 to 3.66 Å), 9.0 Y–Ru (3.01 to 3.19 Å) and 1.5 Ru–Ru (3.36 Å) bonds per nm², for the two new faces together.", "The slab is bare and stoichiometric. A learned potential (PET-OMat) chose its cut and starting positions, from which r²SCAN relaxed it. A reconstruction may have been missed, and no other thickness was tried."], "structure": {"cell": {"a": 9.413, "b": 9.631, "c": 10.406}, "sites": [["Y", "8l", 0, 0.2964, 0.2395], ["Y", "8m", 0.185, 0, 0.1717], ["Y", "8n", 0.2855, 0.3168, 0], ["Ru", "4g", 0, 0.1743, 0], ["Ru", "4i", 0, 0, 0.3768], ["In", "2b", 0, 0.5, 0.5], ["In", "2d", 0.5, 0, 0.5]], "relaxed_in": "r²SCAN", "starting_structure": "a calculated one from the Alexandria database", "slab": {"atoms": 72, "thickness_A": 14.1, "surface_cell": {"a": 8.51, "b": 15.8, "gamma": 96.9}}}, "values": {"surface_energy_J_per_m2": 1.2, "work_function_eV": 3.29, "tensile_surface_stress_averaged_over_directions_N_per_m": 1.0, "outer_atoms_move_out_from_slab_middle_A": {"In": -0.32}}, "ground_state": {"method": "r²SCAN", "program": "dft", "energy_above_hull_meV_per_atom": 4, "magnetic_order": "none"}, "notes_on_the_results": {"notes": ["Another cut of this face gives 1.21 J/m², as the mean of its two sides."]}, "run_times": {"this_property": ["The learned potential PET-OMat, first guess at the structure, which DFT may not use (18 atoms): 7 s on 4 vCPUs (AMD EPYC).", "The learned potential PET-OMat, screening and relaxations of candidate slabs, 3 runs (at most 112 atoms): from 2.1 min (1 face) to 4.5 min (12 faces) on 16 vCPUs, summing to 8.9 min.", "r²SCAN relaxation in a fixed cell, 5 runs (cell with vacuum): from 53 s (36 atoms, 25 k-points, 5 steps) to 6.5 min (72 atoms, 15 k-points, 6 steps) on 16 vCPUs, summing to 13 min.", "r²SCAN single point, 10 runs: from 40 s (18 atoms, 490 k-points) to 2.6 min (72 atoms, 28 k-points, cell with vacuum) on 16 vCPUs, summing to 13 min.", "Together these used 9.5 vCPU-hours.", "These runs were for 5 cuts of its faces together."]}}